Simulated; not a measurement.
{"subject": "Segregation of Cu in place of Ru to the coincidence interface of RuAl(110) with Ti-terminated TiN(111)", "series": ["Guests in place of Ru at the coincidence interface of RuAl(110) with Ti-terminated TiN(111), in which the guest changes", "Cu in place of Ru at the interfaces of RuAl (CsCl type), in which the other material or the faces that meet changes"], "method": "Plane-wave PAW r²SCAN, at a cutoff of 510 eV, with no spin–orbit coupling, zero-point energy or entropy. The periodic cell has 303 sites and one guest for every 1.64 nm² of the interface, 8.9 Å from its images. Its size is fixed, and its second interface, whose atoms are held, is 12.9 Å away across the RuAl. The learned potential PET-MAD proposed forms at the interface from 101 starts. r²SCAN relaxed 16 of those forms, mostly the likeliest to be lowest. The perfect crystal, in a cell of 128 sites, was searched likewise. Throughout, the perfect crystal included, the guest replaces one Ru atom. It may prefer another sort of site, which isn't compared here. A guest beside a vacancy wasn't tried, and a large one may lie lower there. Nor was it tried on the sites of the TiN or inside that, where it may lie lower. Relaxations ran to 0.015 eV/Å, looser than the program's default, on 3 k-points with a Gaussian smearing of 0.25 eV. Each energy is a single point on 17 k-points, at a smearing of 0.15 eV, with a search for lower electronic states, extrapolated to no smearing. In those the program solves a few k-points and interpolates to the rest, which isn't its default, and the search's trials take a coarser mesh. The other cells' meshes are about as dense. The other methods are such single points on r²SCAN's lowest structures, scaled to their own volume of RuAl: PBEsol (480 eV, lengths × 0.9975) and RPBE (480 eV, lengths × 1.0131). Neighbours are an element's atoms up to 1.25 times as far as its nearest. A segregation energy is a form's energy less that of the guest's lowest form in the perfect crystal, so a negative one means that the interface binds it. Whether the guest would dissolve or precipitate isn't tested.", "known_errors": "In our tests on 6 cases at interfaces, twice the area moved the lowest segregation energy by 0.04 eV on average (8% of the mean size, and at most 0.11 eV), and the change in the work of separation by 0.07 eV on average (8% of the mean size, and at most 0.18 eV). Harder searches on other potentials found a form over 0.05 eV lower, in the bulk or at the interface, in none of 20 random cases, and on the faces in 4 of 20. None of those tests had a compound wire or SiO2. ", "lab_check": "Too few measurements could be compared to pass or fail our segregation energies at interfaces. Against the only one, a loosely measured enthalpy at Al's interface with Al₂O₃, r²SCAN bound the guest too weakly, by 57% of the measured size.", "clean_interface": {"method": "r²SCAN", "surface_cells_of_wire_and_partner": [13, 21], "angle_between_their_shortest_lattice_vectors_deg": 11.3, "wire_strain_percent": 0, "partner_principal_strains_percent": [1.7, -1.2], "wire_thickness_A": 12.9, "partner_thickness_A": 9.5, "wire_atoms_in_a_full_layer": 26, "wire_atoms_added_at_the_interface": 0, "wires_outer_layers": [{"atoms": 26, "spacing_from_the_partners_first_layer_A": 2.29}], "pairs_across_the_interface": {"Al-N": {"shortest_A": 3.57}, "Al-Ti": {"shortest_A": 2.63, "within_3.37_A": {"pairs_per_nm2": 20.8, "mean_A": 2.97}}, "Ru-N": {"shortest_A": 3.34}, "Ru-Ti": {"shortest_A": 2.37, "within_3.67_A": {"pairs_per_nm2": 28.1, "mean_A": 2.94}}}, "work_of_separation_J_m2": 4.7, "work_of_parting_one_layer_within_the_wire_J_m2": 4.18, "found_by": "learned potentials' searches over translations and the number of the wire's formula units, with the lowest forms relaxed in r²SCAN. The orientation and termination were chosen, and the interface was kept sharp."}, "in_the_perfect_crystal": [{"form": "in place of Ru", "r²SCAN": {"site_without_the_guest": {"neighbours": "8 Al at a mean 2.58 Å and 6 Ru at a mean 2.98 Å", "Voronoi_volume_A3": 13.3}, "guest_to_neighbours_A": {"Al": [2.64, 2.64, 2.64, 2.64, 2.64, 2.64, 2.64, 2.64], "Ru": [2.93, 2.93, 2.93, 2.93, 2.93, 2.93]}, "guest_Voronoi_volume_A3": 13.7, "largest_move_of_the_host_A": 0.06, "guest_Bader_charge_e": -0.72}}], "at_the_interface": [{"form": "in place of Ru, 3.3 Å from the plane", "such_places_per_nm2": 0.61, "r²SCAN": {"site_without_the_guest": {"neighbours": "8 Al at a mean 2.57 Å and 6 Ru at a mean 3.01 Å", "Voronoi_volume_A3": 13.2}, "guest_to_neighbours_A": {"Al": [2.56, 2.63, 2.63, 2.63, 2.64, 2.64, 2.64, 2.67], "Ru": [2.83, 2.87, 2.93, 2.94, 2.97, 3.19]}, "guest_Voronoi_volume_A3": 13.7, "largest_move_of_the_host_A": 0.08, "guest_Bader_charge_e": -0.74, "segregation_energy_eV": 0.05}}, {"form": "in place of Ru, 3.2 Å from the plane", "such_places_per_nm2": 0.61, "r²SCAN": {"site_without_the_guest": {"neighbours": "8 Al at a mean 2.58 Å and 6 Ru at a mean 3.01 Å", "Voronoi_volume_A3": 13.3}, "guest_to_neighbours_A": {"Al": [2.56, 2.62, 2.62, 2.62, 2.64, 2.66, 2.67, 2.69], "Ru": [2.86, 2.88, 2.95, 2.98, 3.01, 3.05]}, "guest_Voronoi_volume_A3": 13.8, "largest_move_of_the_host_A": 0.08, "guest_Bader_charge_e": -0.73, "segregation_energy_eV": 0.05}}, {"form": "in place of Ru, 3.2 Å from the plane", "such_places_per_nm2": 0.61, "r²SCAN": {"site_without_the_guest": {"neighbours": "8 Al at a mean 2.58 Å and 6 Ru at a mean 3.02 Å", "Voronoi_volume_A3": 13.3}, "guest_to_neighbours_A": {"Al": [2.54, 2.62, 2.63, 2.64, 2.65, 2.65, 2.65, 2.7], "Ru": [2.83, 2.88, 2.92, 2.96, 2.98, 3.14]}, "guest_Voronoi_volume_A3": 13.7, "largest_move_of_the_host_A": 0.09, "guest_Bader_charge_e": -0.73, "segregation_energy_eV": 0.07}}, {"form": "in place of Ru, 3.2 Å from the plane", "such_places_per_nm2": 0.61, "r²SCAN": {"site_without_the_guest": {"neighbours": "8 Al at a mean 2.57 Å and 6 Ru at a mean 3.02 Å", "Voronoi_volume_A3": 13.3}, "guest_to_neighbours_A": {"Al": [2.6, 2.62, 2.62, 2.62, 2.63, 2.63, 2.66, 2.69], "Ru": [2.84, 2.91, 2.91, 2.96, 2.97, 3.2]}, "guest_Voronoi_volume_A3": 13.8, "largest_move_of_the_host_A": 0.1, "guest_Bader_charge_e": -0.74, "segregation_energy_eV": 0.08}}, {"form": "in place of Ru, 3.4 Å from the plane (the tightest site)", "such_places_per_nm2": 0.61, "r²SCAN": {"site_without_the_guest": {"neighbours": "8 Al at a mean 2.55 Å and 6 Ru at a mean 3.01 Å", "Voronoi_volume_A3": 12.9}, "guest_to_neighbours_A": {"Al": [2.5, 2.54, 2.55, 2.59, 2.62, 2.64, 2.65, 2.65], "Ru": [2.79, 2.85, 2.91, 2.93, 3.08, 3.18]}, "guest_Voronoi_volume_A3": 13.2, "largest_move_of_the_host_A": 0.07, "guest_Bader_charge_e": -0.87, "segregation_energy_eV": 0.09}}, {"form": "in place of Ru, 3.2 Å from the plane", "such_places_per_nm2": 0.61, "r²SCAN": {"site_without_the_guest": {"neighbours": "8 Al at a mean 2.58 Å and 6 Ru at a mean 3.02 Å", "Voronoi_volume_A3": 13.3}, "guest_to_neighbours_A": {"Al": [2.58, 2.62, 2.62, 2.64, 2.64, 2.65, 2.67, 2.68], "Ru": [2.86, 2.9, 2.92, 2.97, 3.04, 3.06]}, "guest_Voronoi_volume_A3": 13.8, "largest_move_of_the_host_A": 0.07, "guest_Bader_charge_e": -0.73, "segregation_energy_eV": 0.09}}, {"form": "in place of Ru, 0.9 Å from the plane (the roomiest site)", "such_places_per_nm2": 0.61, "r²SCAN": {"site_without_the_guest": {"neighbours": "2 Ti at a mean 2.58 Å, 6 Al at a mean 2.65 Å and 4 Ru at a mean 3.11 Å", "Voronoi_volume_A3": 14.6}, "guest_to_neighbours_A": {"Al": [2.55, 2.55, 2.62, 2.66, 2.69, 2.76], "Ti": [2.68, 2.83], "Ru": [2.89, 3.01, 3.05, 3.08]}, "guest_Voronoi_volume_A3": 14.8, "largest_move_of_the_host_A": 0.07, "guest_Bader_charge_e": -1.01, "segregation_energy_eV": 0.53}}], "lowest_form": {"segregation_energy_eV": {"r²SCAN": 0.05, "PBEsol": -0.01, "RPBE": 0.01}, "agreement": "In r²SCAN, PBEsol and RPBE the value is within 0.05 eV of zero."}, "cohesion": {"method": "The cell is parted between its two materials by 13 Å of vacuum, with a dipole correction, and relaxed. The change in the work of separation is the guest's energy on the faces less that in its lowest form at the interface (Rice and Wang's measure), so a positive one strengthens it and a negative one embrittles it. This is ideal brittle parting, with no plasticity, and it matters only as far as the guest gathers there. r²SCAN relaxed 2 of the potential's forms on the faces. The two materials stay joined at the cell's second interface.", "lab_check": "This sort missed its lab check, of the sign of a guest's effect on adhesion. With the guest in the lowest form that counted on either face, r²SCAN (in some cases r²SCAN+rVV10) had the right sign in 12 of 13 cases where it lowers a measured adhesion, and in 6 of 11 where it raises one (3 of 11 before we found values on oxides' faces unsound, and stopped counting them). With the guest kept on the wire's face those were 9 of 13 and 9 of 11. Most of the measurements are loose, and a bare face can be far more reactive than a real one.", "doubts": ["Some of these results are doubtful; see the notes after them."], "with_the_guest_on_the_face_of_the_wire": {"form": "in place of Ru, in the outermost plane of the face of RuAl", "r²SCAN": {"site_without_the_guest": {"neighbours": "6 Al at a mean 2.58 Å and 4 Ru at a mean 2.98 Å"}, "guest_to_neighbours_A": {"Al": [2.56, 2.58, 2.62, 2.62, 2.63, 2.63], "Ru": [2.88, 2.9, 2.91, 2.93]}, "largest_move_of_the_host_A": 0.07, "guest_Bader_charge_e": -0.67, "change_in_work_function_eV": -0.02, "segregation_energy_eV": -0.52}, "change_in_work_of_separation_eV_per_guest": {"r²SCAN": -0.57, "PBEsol": -0.62, "RPBE": -0.57}, "at_this_coverage": {"r²SCAN": {"J_m2": -0.06, "percent_of_the_clean_work": -1.2}}, "agreement": "The methods agree on the sign. In r²SCAN, PBEsol and RPBE it lowers the work of this parting, which may not be the easiest. They span 0.05 eV, or 8% of the largest."}, "with_the_guest_on_the_face_of_the_other_material": "No form there counted, so there's no value, though that parting may be the easier one.", "notes_on_the_results": {"doubts": ["In r²SCAN, PBEsol and RPBE, on the faces, the cell without the guest is magnetic, and the guest can change its moments.", "The clean RuAl parts more easily within itself, so this isn't where the joint would break, and its own atoms may also gain by staying on the other face."]}}, "structure": {"about": "The lowest form at the interface, relaxed in r²SCAN, in Å, from the guest outwards. The interface is normal to z.", "cell": [[-2.983, 8.436, 0.0], [-17.896, -4.218, 0.0], [0.049, 0.296, 22.402]], "atoms": "Cu 0.00 0.00 0.00; Al -1.41 -0.09 2.14; Al -1.57 0.04 -2.10; Al 1.52 2.15 0.00; Al 1.50 -2.16 0.09; Al 1.49 0.04 -2.17; Al -1.55 -2.13 0.12; Al -1.54 2.15 0.09; Al 1.61 -0.07 2.12; Ru -0.04 -2.03 -1.97; Ru 2.87 0.01 0.01; Ru -0.05 2.10 -2.03; Ru -2.94 0.02 0.10; Ru 0.11 1.97 2.23; Ru 0.01 -2.19 2.32; Ru 2.93 -2.08 -2.08; Ru -3.03 -2.06 -1.98; Ru -0.02 4.18 0.00; Ru -0.04 -4.19 0.08; Ru -0.06 0.07 -4.19; Ru 2.93 2.14 -2.12; Ru -3.03 2.15 -2.00; Ru -2.92 2.08 2.38; Ru 2.94 -2.20 2.30; Ru 3.12 2.12 2.17; Ru -3.02 -2.09 2.34; Ti 0.37 -0.13 4.52; Al 1.49 4.11 1.95; Al -1.53 -2.05 -4.07; Al -1.47 4.12 2.06; Al 1.43 -2.05 -4.16; Al 4.40 -2.08 0.01; Al -1.53 -4.16 -2.03; Al 1.44 -4.18 -2.08; Al 4.47 0.01 2.01; Al 4.41 0.04 -2.15; Al -1.56 2.17 -4.14; Al 1.42 2.16 -4.20; Al -4.45 0.04 2.13; Al -1.56 -4.19 2.10; Al 4.45 2.15 -0.05; Al -4.52 0.05 -2.02; Al -4.54 -2.04 0.13; Al 1.42 4.25 -2.17; Al -4.51 2.15 0.14; Ru -3.06 0.06 -4.15; Ru 2.92 4.26 -0.10; Ru -3.06 -4.18 0.09; Ru 2.94 0.06 -4.27; Ti -0.59 2.66 4.43; Ti -2.61 0.45 4.51; Ti -1.55 -2.30 4.44; Ti 2.35 2.06 4.41; Ti 1.43 -2.86 4.46; Ti 3.44 -0.75 4.46; N -0.92 1.01 5.62; Ru -0.06 -4.15 -4.16; Ru 5.88 0.06 -0.01; N 0.11 -1.79 5.67; N 2.09 0.39 5.58; Ru -6.01 0.08 0.11; Ru -0.07 4.27 -4.23; Al 4.40 4.29 1.82; Al -4.53 -2.06 -4.05; Al 4.41 -2.07 -4.22; Al -1.60 0.11 -6.26; Al -4.54 -4.16 -2.03; N -2.87 -1.21 5.69; Al -4.53 2.17 -4.10; Al 4.42 2.15 -4.24; Al 1.39 0.10 -6.35; Al 4.41 4.27 -2.21; N 1.08 3.24 5.58; Al -4.66 -4.11 2.11; Ti -3.50 3.26 4.49; Ru -0.08 -2.00 -6.25; Ru 5.79 -2.16 2.26; Ti -4.52 -1.77 4.45; Ru 5.90 -2.07 -2.12; Ru -3.02 -4.16 -4.13; Ru 5.92 2.16 -2.12; Ru -6.04 -2.05 -1.98; Ru -0.10 2.22 -6.30; Ru -6.02 2.17 -1.99; Ru 2.92 4.26 -4.28; Ru 5.97 2.30 2.24; Ru -6.06 -1.97 2.36; Ti 1.44 4.96 4.49; N 3.11 -2.40 5.64; Ru -6.05 2.24 2.39; Ti -1.20 -0.67 6.87; Ti 0.78 1.54 6.80; N -3.86 1.60 5.67; N -1.88 3.84 5.61; Ti 5.40 1.47 4.41; Ru -3.03 -2.03 -6.14; N -1.85 -4.00 5.64; Ti 1.80 -1.27 6.82; Ti -5.51 1.03 4.51; Ru 2.90 -2.02 -6.32; Ru 5.91 0.04 -4.26; Ti -3.44 -4.58 4.52; Ru -3.06 2.20 -6.25; Ru 5.90 4.31 -0.11; Ru -6.03 0.04 -4.14; Ru 2.90 2.18 -6.35; Ru -6.07 -4.12 0.07; N 4.08 2.60 5.56; Ti -2.19 2.13 6.83; Al 7.28 0.12 2.04; N 5.12 -0.23 5.58; Ti 4.46 4.28 4.44; Al 7.34 -2.02 -0.03; Al -1.53 -4.15 -6.26; Ti -0.21 -3.47 6.83; Al 1.40 -4.12 -6.33; Al 7.39 0.05 -2.13; Al 7.39 2.19 0.03; Al -4.58 0.06 -6.22; Al 4.42 0.05 -6.40; Al -7.51 0.07 -2.05; Ti 3.76 0.92 6.76; Al -7.54 -2.01 0.12; Al 1.41 4.30 -6.37; Al -7.54 0.19 2.10; Al -7.55 2.19 0.12; Ti 6.51 -1.36 4.42; Ti -4.19 -0.08 6.89; Ti -3.18 -2.89 6.84; Ti -0.22 4.35 6.81; N 0.47 -0.15 8.08; N -5.83 -0.63 5.68; N -4.80 -3.43 5.65; Ti 2.78 3.73 6.79; Ru -6.01 -4.19 -4.15; Ru 5.93 4.25 -4.27; N -2.52 0.46 8.11; N -0.52 2.66 8.07; Ti 4.80 -1.89 6.80; Ru -0.25 0.18 -8.54; Al -1.61 -1.92 -8.19; N -1.52 -2.35 8.10; Al 1.36 -1.92 -8.32; N 2.46 2.05 8.04; N 1.46 -2.96 8.07; Al -4.47 -4.19 -6.22; Al 7.30 4.43 1.93; Al 1.29 2.28 -8.37; Al -1.69 2.26 -8.31; Al 7.41 -2.07 -4.22; Al 7.41 2.14 -4.20; N 3.46 -0.76 8.05; Ti -7.47 -1.23 4.47; Ti -6.41 -3.98 4.53; Al -7.52 -2.08 -4.10; N 6.12 -3.02 5.59; Al 7.41 4.28 -2.15; Al -7.50 2.15 -4.12; Al -7.53 -4.16 -2.07; Ru 8.85 0.09 0.03; Ru -6.01 -2.11 -6.15; Al 4.44 4.24 -6.39; Ru 5.93 -2.07 -6.34; Ru -6.02 2.15 -6.24; Al -7.67 -4.08 2.11; Ru 5.92 2.12 -6.36; Ti -5.15 2.73 6.88; Ru -9.02 0.11 0.03; Ru -3.24 0.09 -8.43; Ru 2.83 0.13 -8.64; N -6.78 2.20 5.69; Ru 8.65 -1.99 2.22; N 7.11 1.97 5.59; Ru 8.88 -2.05 -2.10; Ru 8.88 2.17 -2.05; N -3.51 3.27 8.10; Ti 7.48 3.60 4.47; Ti -0.84 0.98 9.34; Ti 5.77 3.12 6.79; Ru 8.85 2.30 2.36; N -4.50 -1.75 8.12; Al -4.50 -2.08 -8.07; Ru -0.07 -4.06 -8.57; Ti -6.14 -2.30 6.85; Ru -9.01 2.18 -2.04; N 1.47 4.86 8.04; Ti 0.16 -1.85 9.33; Ti 2.14 0.38 9.31; N 6.14 4.80 5.56; Ti 6.76 0.32 6.79; Ti 8.47 0.84 4.44; Ru -0.12 4.40 -8.59; Ti -8.39 1.67 4.49; Al 4.44 -2.05 -8.34; Al 4.37 2.17 -8.39; Al -4.60 2.19 -8.26; Ru -9.20 2.25 2.30; Al -7.51 0.01 -6.28; Al 7.44 0.00 -6.38; N 5.44 1.45 8.02; Ru 8.90 0.02 -4.22; Ti -2.83 -1.22 9.36; N -5.50 1.06 8.12; Ru -2.92 -4.07 -8.51; Ti 1.14 3.18 9.28; Ru -8.99 0.03 -4.21; Ti -7.16 0.51 6.86; N 8.15 -0.84 5.62; N -3.51 -4.56 8.12; Ti -5.14 -5.10 6.88; N -7.79 -2.85 5.63; Ru 2.92 4.29 -8.60; N 4.45 4.26 8.03; Ti 3.13 -2.46 9.31; Ti -1.86 3.78 9.32; Ti -3.82 1.59 9.39; Ti -1.87 -4.03 9.35; N 6.44 -1.37 8.03; N -8.79 -0.03 5.61; Ru -6.09 -0.10 -8.50; Ti 4.13 2.59 9.26; N -6.75 -5.65 5.67; Ru 5.94 -0.04 -8.65; Al 10.33 -2.00 0.03; Ti 5.10 -0.22 9.27; Ti 7.79 -2.52 6.77; Al -7.45 -4.23 -6.28; N -1.14 -0.72 10.55; Al -7.49 -6.29 -4.18; N 0.86 1.51 10.52; Al 7.44 4.21 -6.37; Ti 9.53 -1.95 4.42; Ti 0.49 -0.45 -10.71; N 1.83 -1.33 10.52; Ti -2.45 0.15 -10.66; N -2.15 2.12 10.57; Ti -0.48 2.35 -10.77; Ti -5.83 -0.61 9.36; N -0.19 -3.53 10.51; N -7.48 -1.15 8.10; Ru -5.78 -4.24 -8.47; Ti -4.86 -3.41 9.37; N -6.49 -3.96 8.10; Ru -8.97 2.12 -6.28; Ru 8.94 -2.11 -6.33; Ru -8.98 -2.12 -6.28; Ti 2.51 1.76 -10.75; N 3.80 0.90 10.48; Ti -1.54 -2.73 -10.74; Ti 3.13 5.40 9.31; Al -7.41 -2.23 -8.19; Ru 5.96 4.18 -8.61; Ti 3.40 -1.05 -10.73; Al -7.40 2.09 -8.30; N -0.17 4.30 10.47; Ti 1.44 -3.36 -10.72; N -4.14 -0.09 10.58; Al 7.44 2.01 -8.36; Ti 8.77 2.51 6.82; N -3.19 -2.91 10.56; N 2.81 3.72 10.46; Al 7.53 -2.13 -8.36; N 7.43 3.66 8.05; Ti 7.78 5.33 6.81; Ti -3.55 2.97 -10.70; N 8.42 0.85 8.05; Ti 1.44 4.51 -10.69; N 4.77 -1.92 10.50; Ti -6.82 2.19 9.36; Ti -4.57 -2.07 -10.70; N -8.48 1.66 8.09; Ti 7.11 2.00 9.29; Ti 9.77 -0.29 6.84; Ti -5.50 0.74 -10.67; N -5.18 2.75 10.57; Ti 5.40 1.18 -10.76; Ti 6.09 4.81 9.30; Ti 4.41 3.98 -10.70; Ti -3.63 -4.86 -10.68; Ti 8.06 -0.82 9.27; N 5.78 3.14 10.47; Ru -8.96 -0.09 -8.61; N 6.72 0.31 10.45; N -6.19 -2.29 10.59; Ru 9.09 -0.05 -8.56; Ti -7.83 -2.82 9.34; N 9.42 -1.97 8.05; Ti 6.32 -1.64 -10.77; N -7.17 0.54 10.56; N -5.23 -5.09 10.53; Al -7.35 -6.37 -8.36; Ti -8.83 0.00 9.33; Ti -6.84 -5.64 9.31; Ti -7.58 -1.38 -10.73; N 7.73 -2.50 10.49; Ti -6.65 -4.28 -10.67; Ti 7.37 3.44 -10.72; Ti 8.28 0.54 -10.75; Ti -8.57 1.37 -10.69; N 8.73 2.54 10.53; N 7.73 5.36 10.52; N 9.68 -0.28 10.48; Ti 9.29 -2.24 -10.79"}, "run_times": ["relaxations with the learned potential PET-MAD, which propose the guest's sites, 3 runs (128 to 303 atoms): 42 to 342 s each on 16 vCPUs (AMD EPYC, Intel Xeon).", "r²SCAN relaxation, 2 runs (128 atoms): 128 to 170 s each on 8 vCPUs (AMD EPYC).", "r²SCAN single point, with a search for lower electronic states, in the DFT code, 2 runs (128 to 303 atoms): 37 to 88 s each on one H200.", "r²SCAN single point, with a search for lower electronic states, in the DFT code (128 atoms): 369 s on 16 vCPUs (Intel Xeon).", "PBEsol stresses of the perfect crystal, for its lattice, in the DFT code (2 atoms): 5 s on 16 vCPUs (AMD EPYC).", "PBEsol single point, with a search for lower electronic states, in the DFT code (128 atoms): 117 s on 16 vCPUs (Intel Xeon).", "PBEsol single point, with a search for lower electronic states, in the DFT code, 3 runs (128 to 303 atoms): 22 to 66 s each on one H200.", "RPBE stresses of the perfect crystal, for its lattice, in the DFT code (2 atoms): 5 s on 16 vCPUs (AMD EPYC).", "RPBE single point, with a search for lower electronic states, in the DFT code (128 atoms): 131 s on 16 vCPUs (AMD EPYC).", "RPBE single point, with a search for lower electronic states, in the DFT code, 5 runs (128 to 303 atoms): 24 to 69 s each on one H100.", "r²SCAN relaxation, 2 runs (303 atoms): 16 to 90 s each on one H200.", "r²SCAN relaxation, 17 runs (303 atoms): 367 to 4,201 s each on 16 vCPUs (AMD EPYC, AMD EPYC 9755, Intel Xeon).", "r²SCAN single point, with a search for lower electronic states, in the DFT code, 7 runs (303 atoms): 1,256 to 3,232 s each on 32 vCPUs (AMD EPYC 9755, Intel Xeon).", "PBEsol single point, with a search for lower electronic states, in the DFT code (303 atoms): 1,195 s on 32 vCPUs (AMD EPYC 9755).", "RPBE single point, with a search for lower electronic states, in the DFT code (303 atoms): 555 s on 32 vCPUs (Intel Xeon).", "r²SCAN relaxation, in which at least one calculation stopped for want of memory, 2 runs: 2,923 to 2,938 s each on 32 vCPUs (AMD EPYC 9755, Intel Xeon).", "r²SCAN relaxation, 3 runs (303 atoms): 77 to 102 s each on one H100.", "r²SCAN single point, with a search for lower electronic states, in the DFT code, 3 runs (303 atoms): 248 to 266 s each on one H100.", "PBEsol single point, with a search for lower electronic states, in the DFT code, 2 runs (303 atoms): 62 to 65 s each on one H100."]}